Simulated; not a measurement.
{"formula": "Sc4Mg5Pd2", "space_group": "P2/m", "property": "Bader charges", "method": {"name": "r²SCAN, with Bader's analysis of the density", "program": "our DFT code", "known_error": "In our tests on over 100 crystals, our DFT code's and VASP's mean charges of an element differed by 0.01 e in the median, and by about 0.3 e at most, in perchlorates, where our DFT code's match a calculation with all the electrons."}, "notes": ["Sites are numbered by element in the order of the structure's list, and are given only where an element's atoms differ by 0.05 e or more.", "A Bader charge is not an oxidation state: in a salt it's usually smaller, and in an alloy it also counts how the atoms share the space.", "Our own script averages the atoms' charges, and gives any maximum of the density on a bond between two like atoms of a non-metal or metalloid to those atoms.", "Electrons between the atoms, as in an electride, count as an atom's unless the density has a maximum there."], "structure": {"cell": {"a": 7.718, "b": 3.308, "c": 9.551, "beta": 92.72}, "sites": [["Sc", "2m", 0.2929, 0, 0.5542], ["Sc", "2m", 0.3309, 0, 0.1468], ["Mg", "1b", 0, 0.5, 0], ["Mg", "2n", 0.0463, 0.5, 0.3304], ["Mg", "2n", 0.3179, 0.5, 0.8488], ["Pd", "2n", 0.4292, 0.5, 0.3567]], "relaxed_in": "r²SCAN", "starting_structure": "a calculated one from the Alexandria database"}, "values": {"mean_charges_e": {"Sc": 1.28, "Mg": 0.1, "Pd": -2.82}, "charges_of_unlike_sites_e": {"Sc1": 1.34, "Sc2": 1.22, "Mg1": -1.15, "Mg2": 0.24, "Mg3": 0.59}, "mean_basin_volumes_Å3": {"Sc": 15.0, "Mg": 22.4, "Pd": 35.9}}, "ground_state": {"method": "r²SCAN", "program": "our DFT code", "energy_above_hull_meV_per_atom": 51, "magnetic_order": "none"}, "run_times": {"this_property": ["Our DFT code, r²SCAN single point with Bader charges (11 atoms, 360 k-points): 15 s on 16 vCPUs (AMD EPYC)."]}}